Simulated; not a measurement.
{"formula": "VN", "space_group": "P-6m2", "property": "Bader charges", "method": {"name": "r²SCAN, with Bader's analysis of the density", "program": "our DFT code", "known_error": "In our tests on over 100 crystals, our DFT code's and VASP's mean charges of an element differed by 0.01 e in the median, and by about 0.3 e at most, in perchlorates, where our DFT code's match a calculation with all the electrons."}, "notes": ["A Bader charge is not an oxidation state: in a salt it's usually smaller, and in an alloy it also counts how the atoms share the space.", "Our own script averages the atoms' charges, and gives any maximum of the density on a bond between two like atoms of a non-metal or metalloid to those atoms.", "Electrons between the atoms, as in an electride, count as an atom's unless the density has a maximum there."], "values": {"mean_charges_e": {"V": 1.49, "N": -1.49}, "mean_basin_volumes_Å3": {"V": 7.8, "N": 9.1}}, "structure": {"cell": {"a": 2.727, "c": 2.634}, "sites": [["V", "1a", 0, 0, 0], ["N", "1d", "1/3", "2/3", 0.5]], "relaxed_in": "r²SCAN", "starting_structure": "a calculated one from the Materials Project"}, "ground_state": {"method": "r²SCAN", "program": "our DFT code", "energy_above_hull_meV_per_atom": 0, "magnetic_order": "none"}, "run_times": {"this_property": ["Our DFT code, r²SCAN single point with Bader charges (2 atoms, 14,400 k-points): 7 s on 4 vCPUs (AMD EPYC)."]}}